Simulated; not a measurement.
{"material": "Pm-3m ZrRu(100) on Ccce AuSn₄(010)", "family": "joints between two conductors", "design": {"substrate": "AuSn4", "film": "ZrRu", "fit": 1}, "method": "One abrupt interface between two stoichiometric slabs in vacuum, at 0 K, with the film strained to the substrate. Indices are on the axes of each space group's standard setting. Each crystal was relaxed beforehand in r²SCAN+rVV10 in VASP. The learned potential PET-MAD ranked its faces and endings, and with D3 chose the arrangement, and but for magnetic metals and some other magnets set the film's thinning and inner displacements and each slab's far face, which DFT holds as they are. r²SCAN+rVV10 in our DFT code (PAW, 480 eV, dipole correction) relaxed up to 6 Å on each side of the interface, and the same atoms of each slab alone, for up to three pairs of endings. The values are those of the pair with the highest work of separation less the cost of its two cuts, which is the potential's less what the bare slabs gain in DFT.", "check_against_measurements": {"summary": "The works were compared with published values for 30 pairs. The 6 pairs of solid elements, whose values rest on estimated surface energies, were 0.27 J/m² off (root mean square), but the 24 of a metal on a carbide, nitride or boride, mostly measured as liquid drops and then raised by 28% (the median by which the solid metals' calculated surface energies exceed their liquids' measured surface tensions), were 1.3 J/m² too high on average, and their differences hardly beat predicting none (1.15 against 1.26 J/m²). The work functions of 41 faces, nearly all of elements, were 0.31 eV off, and 0.11 eV too low on average. Works between other compounds, and the distance, are unchecked. About a fifth of the library was added after this comparison: most of its magnets, ordered alloys and semimetals, every crystal of over 24 atoms, and those with Pr, Nd or a noble gas.", "properties": {"work of separation": {"bar": "missed, with an error in a change of 1.18 J/m², against a bar of 0.45 and 1.44 for predicting no change", "least_change_taken_as_resolved": "1.45 J/m²"}, "contact potential": {"bar": "missed, with an error in a change of 0.41 eV, against a bar of 0.30 and 0.82 for predicting no change", "least_change_taken_as_resolved": "0.45 eV"}}}, "warnings": ["Nothing tests how far the two crystals would react in time, or whether this interface could be grown. Other faces, endings or oxygen contents can give very different values."], "caution": "Some of these results are doubtful; see the notes after them.", "substrate": {"formula": "AuSn4", "space_group": "Ccce", "lattice_lengths_A": [6.533, 11.803, 6.516], "face": "(010)", "cells_in_the_ending": 1, "outer_planes_before_relaxing": "Au, Sn₄ at 1.5 Å (the cut goes through a plane of Au₂, and leaves it partly filled, with Au)", "on_the_relaxed_bare_face": "each element's outermost atom lies at a depth of 0.0 Å for Au and 0.4 Å for Sn", "bare_work_function_eV": 4.36}, "film": {"formula": "ZrRu", "space_group": "Pm-3m", "lattice_lengths_A": [3.254, 3.254, 3.254], "face": "(100)", "cells_in_the_ending": 1, "outer_planes_before_relaxing": "Ru, Zr at 1.6 Å", "on_the_relaxed_bare_face": "each element's outermost atom lies at a depth of 0.0 Å for Ru and 1.3 Å for Zr", "note": "The lattice lengths are the unstrained crystal's, and the bare levels the strained film's.", "bare_work_function_eV": 4.09}, "fit": "4 cells of ZrRu(100) on 1 of AuSn₄(010), with [001] along [001], in 42.6 Å² and 52 atoms; the film is strained by +0.4% and +0.1% in the plane and +0.0% along its normal", "values": {"work_of_separation_J_per_m2": 3.01, "shortest_distance_across_A": 2.73, "contact_potential_eV": -0.27}, "standard_errors": {}, "definitions": {"work_of_separation_J_per_m2": "The energy to part the interface into two relaxed slabs, with the film still strained.", "shortest_distance_across_A": "The shortest distance between an atom of the substrate and one of the film.", "contact_potential_eV": "The film's work function less the substrate's, on the bare faces that join."}, "search": ["the learned potential PET-MAD, with D3's dispersion, relaxed 32 placings of 2 pairs of endings, and has a work of separation of 3.34 J/m² for this one", "AuSn₄ ends, before relaxing and in one cell of its face, in Au, Sn₄ at 1.5 Å (the cut goes through a plane of Au₂, and leaves it partly filled, with Au)", "ZrRu ends, before relaxing and in one cell of its face, in Ru, Zr at 1.6 Å"], "other_endings": ["in the same DFT with ZrRu ending in Zr, Ru at 1.6 Å, which ranks 0.32 J/m² behind: contact potential −0.16 eV and work of separation 2.61 J/m², with a bare work function of 4.20 eV for ZrRu and Zr–Au nearest across (its joined cell's furthest atom, of Au, moved 0.60 Å)"], "bonding": "shortest distance across 2.73 Å (Ru–Sn, the film's atom first); contacts within 1.17 times their covalent radii and 0.7 Å of both atoms' shortest: Ru–Sn 30.5 per nm² at 2.73–2.91 Å, Ru–Au 7.0 per nm² at 2.76–3.15 Å, Zr–Sn 7.0 per nm² at 3.09–3.20 Å, Zr–Au 2.3 per nm² at 3.43 Å", "structure": {"cell_A": [[6.516, 0.0, 0.0], [0.0, 6.533, 0.0], [0.0, 0.0, 35.84]], "symbols": "Au Sn Sn Sn Sn Sn Sn Sn Sn Au Au Sn Sn Sn Sn Sn Sn Sn Sn Au Zr Ru Zr Ru Zr Ru Zr Ru Zr Ru Zr Ru Zr Ru Zr Ru Zr Ru Zr Ru Zr Ru Zr Ru Zr Ru Zr Ru Zr Ru Zr Ru", "substrate_atoms": 20, "positions_from_the_learned_potential_A": [[6.51, 6.52, 6.68], [4.7, 4.67, 7.13], [1.81, 1.85, 7.12], [4.66, 1.82, 7.07], [1.85, 4.7, 7.06], [5.44, 5.46, 9.93], [1.08, 1.08, 9.93], [4.33, 2.19, 9.96], [2.18, 4.35, 9.96], [0.0, 3.27, 11.48], [3.26, 0.0, 11.48], [5.49, 1.1, 13.12], [1.09, 5.54, 12.95], [4.22, 4.47, 13.31], [2.49, 2.01, 13.3], [0.27, 3.35, 14.8], [2.29, 4.74, 16.33], [5.35, 1.21, 16.3], [2.22, 1.34, 16.25], [5.06, 4.89, 16.06], [2.14, 1.39, 29.16], [3.77, 6.29, 27.62], [2.15, 1.39, 25.92], [3.77, 6.29, 24.31], [2.14, 1.39, 22.67], [3.77, 6.29, 21.08], [2.13, 1.41, 19.41], [3.75, 6.33, 18.0], [5.4, 1.39, 29.16], [0.51, 6.29, 27.62], [5.4, 1.39, 25.92], [0.51, 6.29, 24.31], [5.4, 1.39, 22.67], [0.51, 6.28, 21.06], [5.42, 1.4, 19.43], [0.56, 6.29, 17.85], [2.14, 4.66, 29.16], [3.77, 3.02, 27.62], [2.15, 4.66, 25.92], [3.77, 3.02, 24.31], [2.14, 4.66, 22.67], [3.78, 3.02, 21.07], [2.14, 4.64, 19.43], [3.78, 2.96, 17.88], [5.4, 4.66, 29.16], [0.51, 3.02, 27.62], [5.4, 4.66, 25.92], [0.51, 3.02, 24.31], [5.4, 4.66, 22.64], [0.51, 3.03, 21.05], [5.42, 4.64, 19.32], [0.53, 3.01, 17.74]], "relaxed_positions_A": [[6.51, 6.52, 6.68], [4.7, 4.67, 7.13], [1.81, 1.85, 7.12], [4.66, 1.82, 7.07], [1.85, 4.7, 7.06], [5.44, 5.46, 9.93], [1.08, 1.08, 9.93], [4.33, 2.19, 9.96], [2.18, 4.35, 9.96], [0.0, 3.27, 11.48], [3.26, 0.0, 11.48], [5.47, 1.1, 13.15], [1.11, 5.54, 12.97], [4.33, 4.41, 13.15], [2.42, 2.07, 13.2], [0.25, 3.39, 14.88], [2.29, 4.75, 16.33], [5.35, 1.24, 16.29], [2.24, 1.34, 16.2], [4.98, 5.01, 15.91], [2.15, 1.4, 29.14], [3.78, 6.3, 27.59], [2.15, 1.4, 25.9], [3.78, 6.3, 24.28], [2.15, 1.4, 22.66], [3.78, 6.3, 21.08], [2.13, 1.42, 19.4], [3.76, 6.33, 18.01], [5.41, 1.4, 29.14], [0.52, 6.3, 27.59], [5.41, 1.4, 25.9], [0.52, 6.3, 24.28], [5.4, 1.4, 22.66], [0.52, 6.29, 21.06], [5.42, 1.41, 19.42], [0.57, 6.32, 17.85], [2.15, 4.67, 29.14], [3.78, 3.03, 27.59], [2.15, 4.67, 25.9], [3.78, 3.03, 24.28], [2.15, 4.67, 22.66], [3.79, 3.04, 21.06], [2.15, 4.66, 19.42], [3.79, 2.96, 17.87], [5.41, 4.67, 29.14], [0.52, 3.03, 27.59], [5.41, 4.67, 25.9], [0.52, 3.03, 24.28], [5.4, 4.67, 22.63], [0.52, 3.04, 21.06], [5.43, 4.65, 19.29], [0.56, 3.0, 17.74]], "largest_force_eV_per_A": 0.034}, "notes_on_the_results": {"warnings": ["The joined cell has rearranged, moving an atom of Au in AuSn₄ by 2.9 Å, and another search could end elsewhere."]}, "run_times": ["structure search with the learned potential PET-MAD and D3 (52 atoms): 151 s on 16 vCPUs (AMD EPYC).", "r²SCAN+rVV10 relaxation of a slab in our DFT code, 5 runs (20 to 52 atoms): 57 to 220 s each on 16 vCPUs (AMD EPYC).", "r²SCAN+rVV10 single point of a slab in our DFT code, 5 runs (20 to 52 atoms): 22 to 137 s each on 16 vCPUs (AMD EPYC)."]}